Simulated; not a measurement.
{"material": "amorphous Hf₅₉Al₃₅Y₆ oxide", "family": "amorphous high-κ oxides", "design": {"base": "Hf", "second": "Y", "second_percent": 6, "third": "Al", "third_percent": 35, "fourth": null, "fourth_percent": 0, "nitrogen": 0}, "nominal_atomic_percent": {"Al": 12.52, "Hf": 21.11, "O": 64.22, "Y": 2.15}, "method": "One cell of this glass, which learned potentials quenched from the melt and DFT then relaxed. One cell's values scatter about the glass's. Springs kept the hot anions from pairing. So fast a quench leaves more disorder than a real glass has, and the composition may really crystallise or unmix. VASP then calculated the cells in r²SCAN+rVV10 at one k-point, without spin. A cell counts as relaxed if no force is over 0.15 eV/Å. A learned potential proposes how the ions follow a strain or a field, and directions in which it slides are pinned. That can leave one cell's modulus a fifth too high. The moduli are Voigt's averages, an upper bound. Neighbours are counted within 1.32 times the cation's usual distance to its three nearest anions, and their means are over the cations. The mean bond length averages each kind of bond's median. The formation energy is from the elements' crystals and molecules, whose runs had their own cutoff and k-meshes, with no correction. The electrons' responses are plain r²SCAN's. The spectrum is of independent electrons on a finer mesh, with the empty bands raised by HSE06's shift. Tauc's line is fitted where α is 30,000 to 200,000 per cm, and no gap is given where it ends well below the cells' lowest transitions. The index is at 633 nm, from ε∞ in a finite field, with that spectrum's dispersion.", "check_against_measurements": {"summary": "Against measurements on dense films and bulk glasses of oxides and oxynitrides, this method's mean error, and its root-mean-square error in a change, were: density 1% low and 5% (45 cases); Young's modulus 18% low and 21% (29 cases); index 1% high and 3% (34 cases); dielectric constant κ 3% low and 37% (76 cases); Tauc gap 13% low and 23% (31 cases, and 1 with no value). Over amorphous materials of all sorts, they were 1% high and 2% for 50 bond lengths, and 1% high and 13% for 53 coordination numbers. No formation energy or thermal conductivity was compared.", "properties": {"density": {"bar": "met", "least_change_taken_as_resolved": "12%"}, "Young's modulus": {"bar": "missed, with an error in a change of 21% (23% among films), against a bar of 11% and 64% for predicting no change", "least_change_taken_as_resolved": "26%"}, "refractive index": {"bar": "missed, with an error in a change of 4.1% among films, against a bar of 3.5% and 19% for predicting no change", "least_change_taken_as_resolved": "7%"}, "dielectric constant κ": {"bar": "missed, with an error in a change of 37% (45% among films), against a bar of 15% and 90% for predicting no change", "least_change_taken_as_resolved": "57%"}, "Tauc gap": {"bar": "missed, with an error in a change of 23%, against a bar of 9% and 39% for predicting no change", "least_change_taken_as_resolved": "26%"}, "mean bond length": {"bar": "missed, with an error in a change of 2.7% among films, against a bar of 2% and 22% for predicting no change", "least_change_taken_as_resolved": "4%"}, "mean coordination number": {"bar": "missed, with an error in a change of 13% (15% among films), against a bar of 10% and 69% for predicting no change", "least_change_taken_as_resolved": "17%"}}}, "atoms_in_the_cell": {"Al": 13, "Hf": 21, "O": 66, "Y": 3}, "density_g_per_cm3": 7.423, "youngs_modulus_gpa": 171.502, "mean_coordination": 5.865, "mean_bond_length_angstrom": 2.051, "formation_energy_ev_per_atom": -3.596, "bulk_modulus_gpa": 153.522, "shear_modulus_gpa": 65.269, "failures": [], "structure_from_the_learned_potential": {"cubic_cell_side_angstrom": 10.683, "positions_angstrom": {"Al": [[4.601, 1.329, 10.394], [8.955, 3.574, 3.646], [1.243, 2.578, 3.628], [3.986, 6.649, 0.957], [1.116, 7.763, 0.408], [9.96, 7.436, 8.907], [7.028, 9.022, 4.852], [5.451, 0.304, 7.158], [8.42, 4.847, 7.521], [1.206, 10.054, 10.125], [9.38, 6.843, 5.863], [7.291, 1.396, 5.49], [8.042, 8.741, 1.752]], "Hf": [[9.576, 1.567, 8.889], [3.831, 3.785, 1.759], [9.539, 0.629, 3.1], [7.094, 6.218, 9.671], [4.112, 1.339, 4.654], [4.119, 7.253, 3.849], [6.952, 5.712, 2.02], [5.272, 3.164, 8.062], [2.876, 4.408, 6.254], [7.567, 9.807, 9.386], [7.301, 2.555, 0.707], [10.517, 3.18, 6.239], [9.997, 9.908, 6.155], [5.654, 6.589, 6.751], [6.052, 3.902, 4.279], [2.324, 5.447, 9.329], [1.882, 10.089, 3.12], [1.124, 5.687, 3.368], [1.088, 2.409, 0.566], [5.308, 9.961, 1.722], [1.786, 7.616, 6.172]], "O": [[6.867, 9.237, 0.514], [1.266, 9.58, 6.417], [10.299, 7.763, 7.178], [9.055, 5.703, 8.997], [9.015, 10.366, 8.057], [5.933, 9.801, 8.355], [4.016, 3.313, 3.775], [9.685, 5.043, 6.23], [10.255, 2.438, 4.279], [5.868, 1.166, 1.184], [3.872, 2.604, 6.342], [5.614, 7.086, 8.678], [3.218, 2.168, 0.572], [2.857, 7.341, 10.389], [1.801, 3.574, 2.241], [0.56, 6.511, 9.821], [4.321, 10.232, 0.014], [5.936, 3.75, 2.013], [8.654, 8.443, 5.292], [4.342, 8.121, 2.019], [7.925, 1.084, 9.972], [6.505, 10.397, 5.792], [6.48, 1.804, 7.09], [8.375, 2.29, 2.46], [1.504, 3.172, 7.28], [2.831, 6.093, 4.961], [0.01, 8.795, 9.983], [3.919, 10.683, 3.068], [8.235, 7.926, 9.305], [1.773, 5.895, 7.374], [1.365, 3.986, 4.824], [1.624, 9.453, 1.125], [3.719, 7.681, 6.975], [3.706, 5.009, 0.171], [3.973, 0.043, 6.213], [5.687, 2.813, 10.013], [7.745, 4.643, 0.418], [7.777, 4.9, 3.644], [9.74, 2.768, 0.076], [6.024, 1.829, 4.28], [5.184, 4.793, 5.955], [5.491, 5.829, 3.412], [7.687, 6.378, 6.63], [9.121, 3.175, 7.846], [5.694, 7.833, 5.143], [0.719, 1.024, 9.774], [2.318, 9.92, 8.825], [6.743, 4.676, 8.278], [7.932, 3.086, 5.198], [4.314, 1.297, 8.572], [3.128, 5.904, 2.429], [0.642, 6.721, 1.713], [1.208, 4.09, 10.222], [2.089, 1.232, 4.408], [5.758, 6.503, 0.553], [3.78, 4.542, 8.182], [0.131, 10.044, 4.099], [0.7, 1.249, 2.251], [10.168, 4.599, 2.737], [9.213, 9.99, 1.73], [0.261, 6.842, 4.799], [8.369, 7.039, 1.48], [2.491, 8.5, 4.18], [10.596, 1.185, 6.926], [6.892, 9.182, 3.079], [8.691, 0.43, 4.935]], "Y": [[2.243, 0.879, 7.322], [9.996, 5.127, 0.457], [4.063, 8.74, 8.984]]}}, "structure_relaxed_by_dft": {"cubic_cell_side_angstrom": 10.665, "positions_angstrom": {"Al": [[4.603, 1.33, 10.385], [8.937, 3.57, 3.65], [1.223, 2.57, 3.618], [3.971, 6.637, 0.956], [1.117, 7.752, 0.406], [9.947, 7.422, 8.89], [7.012, 8.999, 4.84], [5.438, 0.31, 7.145], [8.404, 4.84, 7.511], [1.212, 10.04, 10.104], [9.363, 6.83, 5.847], [7.269, 1.39, 5.474], [8.028, 8.714, 1.721]], "Hf": [[9.564, 1.564, 8.875], [3.827, 3.784, 1.762], [9.515, 0.628, 3.089], [7.095, 6.225, 9.675], [4.097, 1.344, 4.649], [4.118, 7.242, 3.852], [6.931, 5.688, 2.016], [5.261, 3.164, 8.045], [2.873, 4.406, 6.236], [7.552, 9.796, 9.361], [7.303, 2.548, 0.696], [10.499, 3.174, 6.233], [9.978, 9.896, 6.143], [5.643, 6.566, 6.765], [6.048, 3.897, 4.278], [2.314, 5.435, 9.309], [1.879, 10.072, 3.126], [1.138, 5.667, 3.363], [1.091, 2.4, 0.566], [5.298, 9.944, 1.722], [1.775, 7.605, 6.151]], "O": [[6.839, 9.205, 0.497], [1.264, 9.571, 6.395], [10.288, 7.755, 7.159], [9.046, 5.696, 8.981], [9.002, 10.348, 8.038], [5.925, 9.782, 8.326], [4.005, 3.321, 3.787], [9.671, 5.035, 6.219], [10.228, 2.424, 4.279], [5.863, 1.164, 1.194], [3.86, 2.594, 6.351], [5.623, 7.094, 8.682], [3.211, 2.164, 0.569], [2.849, 7.332, 10.371], [1.8, 3.567, 2.242], [0.561, 6.5, 9.805], [4.312, 10.216, 0.016], [5.929, 3.746, 2.017], [8.636, 8.43, 5.284], [4.32, 8.107, 2.022], [7.904, 1.079, 9.95], [6.478, 10.379, 5.767], [6.471, 1.808, 7.072], [8.353, 2.291, 2.463], [1.505, 3.181, 7.288], [2.816, 6.071, 4.933], [0.017, 8.783, 9.958], [3.912, 10.654, 3.079], [8.238, 7.924, 9.286], [1.764, 5.885, 7.351], [1.358, 3.967, 4.821], [1.62, 9.446, 1.129], [3.72, 7.647, 6.949], [3.694, 4.995, 0.164], [3.962, 0.046, 6.202], [5.682, 2.818, 10.003], [7.734, 4.619, 0.419], [7.775, 4.913, 3.646], [9.72, 2.751, 0.073], [6.009, 1.824, 4.262], [5.176, 4.769, 5.952], [5.469, 5.803, 3.407], [7.678, 6.374, 6.626], [9.099, 3.172, 7.84], [5.697, 7.801, 5.138], [0.739, 1.029, 9.745], [2.312, 9.887, 8.796], [6.725, 4.685, 8.265], [7.909, 3.086, 5.188], [4.318, 1.295, 8.564], [3.128, 5.883, 2.422], [0.651, 6.709, 1.716], [1.202, 4.086, 10.216], [2.076, 1.231, 4.404], [5.735, 6.492, 0.569], [3.79, 4.563, 8.159], [0.122, 10.026, 4.088], [0.694, 1.25, 2.253], [10.16, 4.574, 2.745], [9.177, 9.987, 1.695], [0.257, 6.828, 4.788], [8.353, 7.01, 1.412], [2.473, 8.472, 4.178], [10.575, 1.189, 6.917], [6.883, 9.141, 3.06], [8.665, 0.43, 4.921]], "Y": [[2.234, 0.881, 7.315], [9.984, 5.124, 0.471], [4.063, 8.727, 8.967]]}}, "run_times": ["melt and quench on the learned potential PET-MAD-S 1.6 (with VASP's single points, to correct its pressure), 6 runs (98 to 103 atoms): 3,078 to 6,313 s each on 4 vCPUs (AMD EPYC, Intel Xeon).", "r²SCAN+rVV10 relaxation in VASP, 6 runs (98 to 103 atoms): 428 to 1,404 s each on 16 vCPUs (AMD EPYC).", "r²SCAN response to a field in VASP, 4 runs (98 to 103 atoms): 696 to 3,084 s each on 16 vCPUs (AMD EPYC, Intel Xeon).", "r²SCAN+rVV10 force constants in VASP, 4 runs (98 to 103 atoms): 432 to 809 s each on 16 vCPUs (AMD EPYC, Intel Xeon).", "r²SCAN+rVV10 elastic constants in VASP, 6 runs (98 to 103 atoms): 824 to 1,510 s each on 16 vCPUs (AMD EPYC, Intel Xeon).", "HSE06 levels in VASP, 4 runs (98 to 103 atoms): 204 to 267 s each on 16 vCPUs (AMD EPYC, Intel Xeon).", "r²SCAN optical spectrum in VASP, 4 runs (98 to 103 atoms): 563 to 837 s each on 16 vCPUs (AMD EPYC, Intel Xeon)."]}